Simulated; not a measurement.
{"formula": "Mg4Ta2O9", "space_group": "P-3c1", "property": "each d shell's own U and V, and the gap and moments with them", "method": {"name": "linear response for U and V, starting from the crystal as relaxed in r²SCAN", "program": "dft", "settings": {"element": "Ta"}, "run_in": "PBEsol+U+V", "as_run": ["The DFT code calculated U and V by linear response in PBEsol, without spin and with no atom moved, and repeated that until they were self-consistent."], "by_quantity": ["band gap: PBEsol with its own U and V"], "in_general": "U, the repulsion within a d shell, and V, that with the ligands' p shells, come from their occupations' response to shifted levels, self-consistently in PBEsol, on the ground state's structure and magnetic order. A U belongs to its functional and orbitals, here the 2+ ions'. Gaps missed measured ones by 0.7 eV on average. A 3d oxide's valence top can be falsely O p, as in LiCoO₂. The DFT code calculates the states, their responses and each U and V. Our own scripts take means, gaps and orbitals' shares from its outputs, and the middle of any V that it gives only as a range.", "caveats": ["U and V are calculated, but the orbitals on which they act were chosen here partly for giving gaps nearer to some measured ones, perhaps including this crystal's."]}, "notes": ["The DFT code calculated U and V by linear response in PBEsol, without spin and with no atom moved, and repeated that until they were self-consistent."], "values": {"mean_U_by_linear_response_in_eV": 3.08, "mean_V_to_the_ligands_by_linear_response_in_eV": 0.83, "band_gap_by_PBEsol+U+V_in_eV": 4.86, "largest_moment_of_an_atom_by_PBEsol+U+V_in_μB": 0, "d_share_of_the_valence-band_top_by_PBEsol+U+V_in_%": 0}, "structure": {"cell": {"a": 5.155, "c": 14.029}, "sites": [["Mg", "4d", "1/3", "2/3", 0.0162], ["Mg", "4d", "1/3", "2/3", 0.3094], ["Ta", "4c", 0, 0, 0.1427], ["O", "6f", 0.2885, 0, 0.25], ["O", "12g", 0.0287, 0.3467, 0.9153]], "relaxed_in": "r²SCAN", "starting_structure": "a measured one from the Crystallography Open Database"}, "notes_on_the_results": {"notes": ["U: Ta 3.08 eV. V: Ta–O 1.03 eV at 1.90 Å and 0.64 eV at 2.12 Å.", "Raising the d levels of one Ta atom drives electrons out of its shell at 0.341 per eV with the potential held, and at 0.164 once the other electrons have responded. U is roughly the difference of those two rates' reciprocals.", "Occupations of the natural d orbitals, out of 1: Ta, 2.74 electrons, 0.33 × 2, 0.24 × 3 of each spin.", "Band gap: U and V give 4.86 eV, the same U alone gives 4.56 eV, and plain PBEsol gives 4.28 eV.", "Within 0.3 eV of the k-mesh's band edges, the valence band is 98% O p, and the conduction band 54% Ta d, 13% O p and 33% other orbitals. Here d is counted on the 2+ ions' orbitals, and the other orbitals are all the rest, such as s bands and the other cations' empty shells."]}, "run_times": {"this_calculation": ["PBEsol+U+V self-consistent Hubbard parameters by DFPT with ground states and bands (30 atoms, 9 k-points, 9-point q-mesh): 2.8 min on 16 vCPUs (AMD EPYC)."]}}